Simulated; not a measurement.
{"formula": "Cu3Au8", "space_group": "C2/m", "property": "electric field gradients and quadrupole couplings", "method": {"name": "r²SCAN", "program": "dft", "known_error": "These runs use's own PAW data, which differ from the ground state's."}, "notes": ["The gradients are for atoms at rest. Vzz is the tensor's principal value of largest size. A coupling is the size of eQVzz/h, for the isotope's tabulated quadrupole moment Q (Stone, IAEA, INDC(NDS)-0833, 2021). A site's number counts its element's sites in the structure's order.", "Spin–orbit coupling is left out, which can move the gradients at and beside Au. In our tests it moved some heavy elements' by next to nothing, and Bi's in Bi₂Se₃ by over half."], "caution": "Some of these results are doubtful; see the notes after them.", "structure": {"cell": {"a": 9.19, "b": 3.79, "c": 10.549, "beta": 106.18}, "sites": [["Cu", "2a", 0, 0, 0], ["Cu", "4i", 0.0895, 0, 0.6326], ["Au", "4i", 0.1917, 0, 0.2773], ["Au", "4i", 0.2819, 0, 0.9129], ["Au", "4i", 0.3718, 0, 0.5449], ["Au", "4i", 0.4556, 0, 0.1842]], "relaxed_in": "r²SCAN", "starting_structure": "a calculated one from the Alexandria database"}, "values": {"sites": {"Cu1": {"Vzz_1e21_V_per_m2": 0.7, "asymmetry": 0.43, "isotope": "63Cu", "quadrupole_coupling_size_MHz": 3.73, "highest_NQR_line_MHz": 1.92}, "Cu2": {"Vzz_1e21_V_per_m2": -0.84, "asymmetry": 0.68, "isotope": "63Cu", "quadrupole_coupling_size_MHz": 4.48, "highest_NQR_line_MHz": 2.41}, "Au1": {"Vzz_1e21_V_per_m2": 2.35, "asymmetry": 0.93, "Vzz_axis": "at 44° to its shortest bond (to Cu)", "isotope": "197Au", "quadrupole_coupling_size_MHz": 31.1, "highest_NQR_line_MHz": 17.6}, "Au2": {"Vzz_1e21_V_per_m2": 3.85, "asymmetry": 0.53, "Vzz_axis": "at 44° to its shortest bond (to Cu)", "isotope": "197Au", "quadrupole_coupling_size_MHz": 50.9, "highest_NQR_line_MHz": 26.6}, "Au3": {"Vzz_1e21_V_per_m2": 4.38, "asymmetry": 0.56, "Vzz_axis": "along b", "isotope": "197Au", "quadrupole_coupling_size_MHz": 57.9, "highest_NQR_line_MHz": 30.4}, "Au4": {"Vzz_1e21_V_per_m2": -7.05, "asymmetry": 0.93, "Vzz_axis": "at 90° to its shortest bond (to Cu)", "isotope": "197Au", "quadrupole_coupling_size_MHz": 93.3, "highest_NQR_line_MHz": 52.9}}}, "ground_state": {"method": "r²SCAN", "program": "dft", "energy_above_hull_meV_per_atom": 21, "magnetic_order": "none"}, "notes_on_the_results": {"notes": ["At Au1, a coarser mesh of k-points changes the gradient by 10%.", "At Au2, a coarser mesh of k-points changes the gradient by 8%.", "At Au3, a coarser mesh of k-points changes the gradient by 11%.", "At Au4, a coarser mesh of k-points changes the gradient by 6%.", "By Löwdin's projections in the DFT code, Au2's d orbitals hold 9.76 electrons, and dxy + dx²−y² − (dxz + dyz)/2 − dz² is −0.01, with z along the axis of Vzz; Au3's d orbitals hold 9.77 electrons, and dxy + dx²−y² − (dxz + dyz)/2 − dz² is −0.01, with z along the axis of Vzz; Au4's d orbitals hold 9.78 electrons, and dxy + dx²−y² − (dxz + dyz)/2 − dz² is +0.01, with z along the axis of Vzz. These counts move charge from anions to cations, so they compare only between sites with like neighbours, and to about 0.03 electron. A positive imbalance makes Vzz more positive, but uneven p orbitals, which aren't counted, often outweigh it.", "The gradient at Au1, Au2, Au3 and Au4 is less sure than the known error says. Those of linear gold(I) were 11 to 38% too small, and those of square-planar gold(III) up to 1.9 mm/s off, most of all where the measured one is near zero.", "At Cu1 and Cu2, a coarser mesh of k-points may change the gradient by up to a quarter, or by 0.04 × 10²¹ V/m² where it is small.", "Where the asymmetry is near 1, Vzz's sign and axis say little."]}, "run_times": {"this_property": ["r²SCAN single point with electric field gradients (11 atoms, 1,080 k-points): 30 s on 16 vCPUs (Intel Xeon).", "r²SCAN single point with electric field gradients on a coarser k-mesh as a check (11 atoms, 540 k-points): 49 s on 4 vCPUs (Intel Xeon).", "r²SCAN single point (11 atoms, 540 k-points): 29 s on 16 vCPUs (AMD EPYC).", "Together these used 19 vCPU-minutes."]}}